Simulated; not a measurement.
{"formula": "Ru2AuZn9", "space_group": "P4/mmm", "property": "Mössbauer parameters", "of": {"nucleus": "197Au"}, "method": {"name": "r²SCAN", "program": "dft", "known_error": "Those of linear gold(I) were 11 to 38% too small, and those of square-planar gold(III) up to 1.9 mm/s off, most of all where the measured one is near zero."}, "notes": ["Spin–orbit coupling is left out, which can move the gradients at and beside Au. In our tests it moved some heavy elements' by next to nothing, and Bi's in Bi₂Se₃ by over half.", "The line was fitted to shifts from −1.47 to +2.45 mm/s, so one outside that range may be further off."], "caution": "Some of these results are doubtful; see the notes after them.", "values": {"sites": {"Au": {"isomer_shift_mm_per_s": null, "quadrupole_splitting_mm_per_s": 0.05}}}, "structure": {"cell": {"a": 3.788, "c": 11.632}, "sites": [["Ru", "2g", 0, 0, 0.3467], ["Au", "1a", 0, 0, 0], ["Zn", "1c", 0.5, 0.5, 0], ["Zn", "2e", 0, 0.5, 0.5], ["Zn", "2h", 0.5, 0.5, 0.3338], ["Zn", "4i", 0, 0.5, 0.1779]], "relaxed_in": "r²SCAN", "starting_structure": "a calculated one from the Alexandria database"}, "ground_state": {"method": "r²SCAN", "program": "dft", "energy_above_hull_meV_per_atom": 30, "magnetic_order": "none"}, "notes_on_the_results": {"notes": ["The parameters are for atoms at rest. Velocities are for the γ ray of 77.3 keV. The splitting has the sign of eQVzz, for the ground level's tabulated quadrupole moment Q of +547 mb (Stone, IAEA, INDC(NDS)-0833, 2021).", "At Au the isomer shift comes out as +3.10 mm/s.", "At Au, a coarser mesh of k-points changes the quadrupole splitting by 0.02 mm/s.", "So its gradient, in 10²¹ V/m², isn't given as a value: Vzz = +0.42 along c and η = 0.", "By Löwdin's projections in the DFT code, Au's d orbitals hold 9.77 electrons, and dxy + dx²−y² − (dxz + dyz)/2 − dz² is −0.02, with z along the axis of Vzz. These counts move charge from anions to cations, so they compare only between sites with like neighbours, and to about 0.03 electron. A positive imbalance makes Vzz more positive, but uneven p orbitals, which aren't counted, often outweigh it.", "The isomer shift is against a source in Pt, from the density at the nucleus by a straight line that is fitted to the measured shifts of 12 sites. It misses those by nearly a fifth of their range, so the shift isn't given as a value."]}, "run_times": {"this_property": ["r²SCAN single point with electric field gradients (12 atoms, 1,152 k-points): 54 s on 4 vCPUs (Intel Xeon).", "r²SCAN single point with electric field gradients on a coarser k-mesh as a check (12 atoms, 486 k-points): 30 s on 4 vCPUs (Intel Xeon).", "r²SCAN single point (12 atoms, 486 k-points): 32 s on 4 vCPUs (AMD EPYC).", "Together these used 7.7 vCPU-minutes."]}}